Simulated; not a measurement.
{"formula": "Ti3W2O12", "space_group": "Pbcn", "property": "band gap", "method": {"name": "HSE06, without phonons or spin–orbit coupling, but for the values that name the coupling", "program": "dft", "known_error": "In our tests on 25 oxides of early transition metals to which it gave 2 to 4 eV, HSE06 missed the measured gap, mostly an edge of absorption, by 0.4 eV on average, and was usually too wide."}, "notes": ["The change that spin–orbit coupling makes to the gap is from HSE06 made self-consistent with it.", "Coordinates of k are in the reciprocal axes of the conventional cell."], "values": {"band_gap_eV": 3.73, "gap_type": "indirect", "valence_top_at": "Γ", "conduction_bottom_at": "zone-boundary point k = (0, 0.5, 0)", "least_direct_gap_eV": 3.85, "least_direct_gap_at": "zone-boundary point k = (0, 0.5, 0)", "band_gap_with_spin_orbit_eV": 3.72, "least_direct_gap_with_spin_orbit_eV": 3.84}, "structure": {"cell": {"a": 12.956, "b": 9.249, "c": 9.326}, "sites": [["Ti", "4c", 0, 0.025, 0.25], ["Ti", "8d", 0.1411, 0.3925, 0.6149], ["W", "8d", 0.1208, 0.2481, 0.9677], ["O", "8d", 0.0219, 0.3146, 0.5668], ["O", "8d", 0.0676, 0.1384, 0.1223], ["O", "8d", 0.0915, 0.0895, 0.8415], ["O", "8d", 0.1374, 0.4132, 0.0842], ["O", "8d", 0.1627, 0.3559, 0.8034], ["O", "8d", 0.2459, 0.3146, 0.5051]], "relaxed_in": "r²SCAN", "starting_structure": "a calculated one from the Materials Project"}, "ground_state": {"method": "r²SCAN", "program": "dft", "energy_above_hull_meV_per_atom": 106, "band_gap_eV": 2.74, "band_gap_with_spin_orbit_eV": 2.73, "magnetic_order": "none"}, "notes_on_the_results": {"notes": ["The remaining notes are on the crystal's structure and ground state.", "The crystal's relaxation began in space group P2_1/c with 68 atoms in the primitive cell, and ended within 0.03 Å of the higher symmetry of space group Pbcn."]}, "run_times": {"this_property": ["HSE06 single point with band energies, 2 runs (68 atoms, 4 k-points): 63 s (bands at 1 k-point) and 84 s (bands at 6 k-points) on 32 vCPUs (AMD EPYC).", "HSE06+SOC single point with band energies (68 atoms, 4 k-points, bands at 1 k-point): 5.4 min on 32 vCPUs (AMD EPYC).", "Together these used 4.2 vCPU-hours."]}}